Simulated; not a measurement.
{"formula": "Na2Cu4S3", "space_group": "C2/m", "property": "point defect", "of": {"defect": "interstitial S"}, "method": {"name": "DD-RSH-CAM supercell at one k-point, with the atoms held where r²SCAN left them after a search in PBEsol, and corrected for its size", "program": "VASP 6.6.1, with our DFT code for the band gap and the permittivities, and pydefect 0.10.1 for the correction"}, "notes": ["Charges from 0 to −2 were calculated, in a supercell of 54 atoms whose images lie 9.8 Å apart. There, at one mean-value k-point, away from Γ, VASP relaxed nine defect structures with PBEsol, and then, with r²SCAN, the best at each charge that the defect held. A relaxation stops, often at its first step in the second functional, once it is predicted to gain under 4 meV more in the first or 8 meV in the second, and that gain is counted. One that runs out of steps may have up to 50 meV left. The size correction (after Kumagai and Oba) uses a static permittivity of 10.3 to 16.0 by axis, from our DFT code's perturbation theory with r²SCAN. That functional gives this crystal a direct gap of only 0.13 eV, so the permittivity is a rough one, from a coarse k-mesh that avoids the points of high symmetry.", "Only its likeliest places were calculated, so a lower one may have been missed. Only the nearest neighbours are listed, so longer bonds may be left out.", "The remaining notes are on the crystal's structure and ground state.", "r²SCAN puts Cu's and Ag's filled d levels too high, so such a compound's gap is typically 0.6 to 1.1 eV too narrow, and can close."], "caution": "Some of these results are doubtful; see the notes after them.", "structure": {"cell": {"a": 15.959, "b": 3.798, "c": 10.198, "beta": 107.92}, "sites": [["Na", "4i", 0.1688, 0, 0.3423], ["Na", "4i", 0.3122, 0, 0.1573], ["Cu", "4i", 0.0896, 0, 0.0079], ["Cu", "4i", 0.0863, 0, 0.5869], ["Cu", "4i", 0.475, 0, 0.8676], ["Cu", "4i", 0.4843, 0, 0.6178], ["S", "4i", 0.0282, 0, 0.7722], ["S", "4i", 0.3355, 0, 0.8859], ["S", "4i", 0.3509, 0, 0.4554]], "relaxed_in": "r²SCAN", "starting_structure": "a measured one from the Crystallography Open Database"}, "values": {"host_band_gap_eV": 1.17, "stable_charges": [0], "further_charges_may_be_stable": true, "transition_levels": []}, "ground_state": {"method": "r²SCAN", "program": "our DFT code", "energy_above_hull_meV_per_atom": 19, "magnetic_order": "none"}, "notes_on_the_results": {"notes": ["Those differ slightly, which adds to the error of any difference between the runs, and can by itself fail a check.", "VASP then ran DD-RSH-CAM on one of the defect's structures and on the perfect cell, with the atoms held. Those are the states that were stable in r²SCAN or might become so, and the hybrid hasn't tested any other charge. The valence-band top is the perfect cell's highest level, moved by r²SCAN's step from its k-point to the true top, and the gap of 1.2 eV is DD-RSH-CAM's by our DFT code. DD-RSH-CAM's share of exact exchange falls from 100% at short range to 11% at long range, which is the inverse of the crystal's electronic permittivity, and is half way between at 0.4 Å. In our tests DD-RSH-CAM gives Cu₂O its measured gap, but makes those of CuCl, CuBr and CuI 0.5 to 0.8 eV too wide.", "The defect is neutral at every Fermi level, with no level found in the gap. No positive state was found to be stable in the gap. No negative state was found to be stable in the gap.", "Counting from the valence-band top, the study from r²SCAN's energies, in HSE06's gap of 0.8 eV, has no level in the gap.", "At a charge of 0, it has 1 S at 2.06 Å, and one S atom has moved 0.7 Å away from it.", "At a charge of 0, DD-RSH-CAM leaves a force of 0.7 eV/Å, net of any in the perfect cell, on an atom, so that state might gain up to some tenths of an eV by relaxing.", "No run was made at a positive charge, since the search stops where PBEsol shows no level of the defect's own for more holes, so such a state isn't ruled out."], "on_the_method": {"known_error": "This sort of defect wasn't checked systematically, but donors' levels deeper than 0.1 eV were 0.4 eV from measured ones on average, and anion vacancies' 0.2 eV."}}, "run_times": {"this_property": ["Our DFT code, r²SCAN DFPT permittivity and Born charges with their ground state (18 atoms, 120 k-points, further k-points of its own for the field's response): 3.0 min on 16 vCPUs (AMD EPYC).", "Our DFT code, RPA@r²SCAN dielectric matrix at one q-point with its ground state (18 atoms, 3 k-points, 1,227 empty bands, 150 eV screening cutoff): 23 s on 16 vCPUs (AMD EPYC).", "Our DFT code, DD-RSH-CAM single point (18 atoms, 60 k-points): 3.9 min on 16 vCPUs (AMD EPYC).", "Our DFT code, r²SCAN single point (18 atoms, 36 k-points): 15 s on 4 vCPUs (AMD EPYC).", "Our DFT code, HSE06 single point, 2 runs (18 atoms, 60 k-points): 3.0 to 3.8 min each on 16 vCPUs (AMD EPYC).", "Our DFT code, HSE06 single point with band energies (18 atoms, 60 k-points, bands at 5 k-points): 6.9 min on 16 vCPUs (AMD EPYC).", "Our DFT code, r²SCAN single point with band energies (18 atoms, 60 k-points, bands at 4 k-points): 18 s on 4 vCPUs (AMD EPYC).", "Our DFT code, r²SCAN DFPT permittivity and Born charges with their ground state (18 atoms, 36 k-points): 5.8 min on 16 vCPUs (AMD EPYC).", "Our DFT code, r²SCAN DFPT Γ-point phonons with their ground state (18 atoms, 36 k-points): 30 min on 16 vCPUs (AMD EPYC).", "pydefect, finite-size charge corrections, 5 runs: 2 to 3 s each on 4 vCPUs (AMD EPYC), summing to 12 s.", "Its runs, timed or not, include those on the perfect crystal, and the semilocal search for the defect's structures."]}}